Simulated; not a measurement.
{"property": "migration barrier of a dopant or an impurity", "host": "HfSiO4", "host_structure": "zircon-type", "guest": "Pt", "defect": "interstitial Pt", "charge": 0, "unpaired_electrons": 0, "choice_of_charge": "A rough first look in r²SCAN tried the charges +2, +1 and 0. This one was taken as the lowest of those over part of the gap. It needn't be the stable one at a given Fermi level.", "definition": "The highest point of the lowest path that was found on which the guest can travel without end in at least one direction, counted from the defect's lowest form (a form is a relaxed local minimum), at a fixed charge and spin. As for diffusion in equilibrium, the path needn't pass through that form, though a guest that starts there has to get out of it first. The guest may take a host atom's site while that atom stays beside it (within 3.3 Å for the lowest form, unless the path has a lower one, and about 4.7 Å on the way, or 0.3 Å more in the larger cell). It leaves out the energy to form the defect, and any trapping at others.", "method": "Plane-wave PAW DFT in our DFT code, on the host's r²SCAN lattice, with the supercell fixed and all atoms free. Forms were relaxed from many starts and joined by climbing-image elastic bands, in r²SCAN at 420 eV, in 96 sites with one mean-value k-point. The search then went on from its low forms and hops in 324 sites with the Γ point. In all it took 78 relaxations and 42 bands in r²SCAN. r²SCAN's barrier is from single points on the deciding structures, at 520 eV with one mean-value k-point. HSE06's adds to each of those the change from r²SCAN to HSE06 in the 96-site cell, where both relaxed the forms and the bands. HSE06 had no search of its own. The barrier has no spin polarisation. Single points at 420 eV, with the searches' k-points, then tested the lowest form and the highest saddle against r²SCAN's triplet and, if that lay under 2.5 eV above, against a start with opposite spins. Warnings about magnetism can come from those. There is no zero-point, thermal, spin–orbit or added dispersion term.", "known_errors": "Against measured barriers of interstitials, r²SCAN missed 13 in covalent semiconductors, mostly silicon, by 0.11 eV on average (at worst 0.75 too low); 5 of H, Li and He in TiO₂, SnO₂ and In₂O₃ by 0.42 eV on average (at worst 1.15 too low); and 10 loosely measured ones, most in nitrides, by 0.43 eV on average (at worst 1.15 too low). HSE06 did about as well. None was of a halogen or in HfO₂, ZrO₂ or Al₂O₃, and a measured barrier can include trapping or be along a harder direction. The search can miss a lower form or path. A second one, with other random starts and twice the effort, moved 3 of 97 barriers by over 0.1 eV. VASP, on the same structures, came within 0.02 eV of 18 r²SCAN barriers of closed-shell defects in hosts with a gap, on average, and 0.11 at worst.", "migration_barrier_eV": {"r2SCAN": 0.8, "HSE06": 0.77}, "r2SCAN_barrier_is_for_travel": "along [0 0 1]", "directions": {"about": "These are r²SCAN's as relaxed, and those by extent count from form A. Directions and planes are in the conventional cell, and stand for their equivalents, which together may span more dimensions than one path does. All but the lowest had a lighter search, and so are upper bounds.", "r2SCAN_barriers_by_extent_of_travel_eV": {"along [0 0 1]": 0.8, "in all three dimensions": 2.74}}, "path": {"about": "Structures and energies here are r²SCAN's as relaxed, before the final single points, and energies count from form A. A letter stands for all of a form's copies by symmetry, and a hop may be taken either way. Up to five of the lowest forms are listed, with those on the path. Other atoms than those named may lie well off their sites.", "forms": {"A": {"r2SCAN_energy_eV": 0.0, "is": "Pt between the sites. Nearest to the guest are 2 O at 2.00 to 2.01 Å and 2 Si at 2.34 to 2.36 Å."}, "B": {"r2SCAN_energy_eV": 0.53, "is": "Pt between the sites. Nearest to the guest are 2 O at 2.01 to 2.02 Å, 2 Si at 2.38 to 2.47 Å and 1 Hf at 2.47 Å."}}, "hops": [{"hop": 1, "between": ["A", "B"], "largest_moves": "Pt by 1.0 Å", "r2SCAN_energies_along_it_eV": [0.0, 0.07, 0.38, 0.8, 0.53], "is_the_highest": true}, {"hop": 2, "between": ["A", "B"], "largest_moves": "Pt by 1.1 Å", "r2SCAN_energies_along_it_eV": [0.0, 0.06, 0.37, 0.63, 0.53]}], "a_sequence_of_hops_that_repeats": [1, 2], "at_the_highest_saddle": "Nearest to the guest are 1 O at 2.02 Å, 3 O at 2.25 to 2.41 Å and 1 Si at 2.35 Å."}, "r2SCAN_as_relaxed_by_sites_in_the_supercell_eV": {"96": 0.82, "324": 0.8, "96, for the larger cell's form and saddle": 0.82}, "structures": {"about": "The cells are the host's r²SCAN ones. The atoms are those within 4.5 Å of the guest, in Å from it, as r²SCAN relaxed them. The saddle needn't lie beside the lowest form.", "space_group": "I4_1/amd (141)", "conventional_cell_ang": [[6.582, 0.0, 0.0], [0.0, 6.582, 0.0], [0.0, 0.0, 5.971]], "supercell_ang": [[-9.872, 9.872, 8.957], [9.872, -9.872, 8.957], [9.872, 9.872, -8.957]], "lowest_form": ["Pt 0.00 0.00 0.00", "O 1.97 -0.18 0.30", "O -1.98 -0.18 -0.30", "Si 1.62 -1.48 -0.82", "Si -1.64 -1.48 0.81", "O -0.45 2.19 1.19", "O 0.43 2.20 -1.19", "O -0.51 -1.73 2.00", "O 0.49 -1.73 -2.00", "Hf 1.69 2.04 0.77", "Hf -1.70 2.04 -0.77", "O 1.66 -2.62 0.35", "O -1.68 -2.61 -0.35", "Hf 1.64 -1.41 2.27", "Hf -1.66 -1.41 -2.27", "O 1.60 0.71 2.63", "O -1.62 0.71 -2.63", "Si 1.64 1.97 -2.25", "Si -1.66 1.96 2.24", "O 2.85 1.96 -1.16", "O -2.87 1.95 1.16", "O 1.59 0.70 -3.26", "O 2.86 -1.42 -1.86", "O -1.61 0.70 3.26", "O -2.88 -1.42 1.86", "Hf 1.65 -1.41 -3.77", "Hf -1.67 -1.41 3.76", "O 3.73 1.95 1.17", "O -3.75 1.95 -1.17", "O 3.72 -1.41 1.85", "O -3.74 -1.40 -1.85", "O 1.69 4.06 0.36", "O 0.42 -1.35 4.18", "O -1.71 4.06 -0.36", "O -0.44 -1.35 -4.18", "O 1.68 3.15 2.67", "O -1.70 3.15 -2.68", "Si 1.64 1.91 3.73"], "highest_saddle": ["Pt 0.00 0.00 0.00", "O -1.93 -0.09 0.58", "O 0.93 1.59 -1.29", "O 2.15 0.10 0.85", "Si -1.40 1.30 1.37", "O 0.74 -2.22 -0.59", "Si 2.13 1.42 -0.17", "Hf -1.46 -2.14 -0.14", "Hf -1.40 1.34 -1.72", "O -1.52 -0.80 -2.09", "O -0.14 -2.17 1.79", "O -0.17 1.37 2.49", "O -1.48 2.49 0.25", "Hf 1.95 -2.07 1.34", "Si 1.96 -2.05 -1.66", "O 1.92 -0.78 -2.67", "O 2.04 2.54 0.98", "Hf 1.95 1.30 2.86", "O -0.14 1.27 -3.54", "O 3.29 1.34 -1.26", "Si -1.37 -2.08 2.84", "O 3.17 -2.03 -0.57", "O 1.91 -0.80 3.21", "O -2.58 1.42 2.50", "O -2.60 -2.23 1.80", "O -3.45 1.30 -1.28", "Hf 1.99 1.31 -3.17", "Si -1.40 -2.02 -3.14", "O -1.40 -3.25 -2.07", "O -3.49 -2.09 -0.55", "O -1.38 -0.81 3.87", "O -1.35 3.39 -2.08", "O -1.35 -4.17 0.25"]}, "warnings_in_any_run_including_those_set_aside": {"cutoff_below_recommended": "The cutoff of 420 eV is below the recommended 500 eV.", "changed_orbitals": "An atom's p, d or f electrons moved to other orbitals or atoms between two SCF runs.", "neb_end_point": "The first end point is at least 0.423 eV higher than another geometry on the same side of the energy maximum, so the barrier from this end point is underestimated.", "neb_electronic_states": "The barrier may be based on energies from two different electronic states.", "lost_moment": "An atom or the cell lost its initial magnetic moment."}, "run_times": ["a first look at one charge, with several r²SCAN relaxations side by side, in our DFT code (97 atoms): 588 s on 16 vCPUs (AMD EPYC).", "a stretch of the search, which is many r²SCAN relaxations and elastic bands, in our DFT code, 2 runs (97 to 325 atoms): 5,000 to 5,914 s each on 16 vCPUs (AMD EPYC).", "r²SCAN single point, in our DFT code, 2 runs (97 atoms): 22 to 24 s each on 16 vCPUs (AMD EPYC).", "r²SCAN single point, at the higher cutoff and on the finer mesh, in our DFT code, 3 runs (325 atoms): 147 to 165 s each on 16 vCPUs (AMD EPYC).", "relaxations in r²SCAN and then in HSE06, in our DFT code (97 atoms): 221 s on 16 vCPUs (Intel Xeon).", "elastic bands in r²SCAN and then in HSE06, with their ends' relaxations, in our DFT code, 2 runs (97 atoms): 450 to 455 s each on 16 vCPUs (AMD EPYC).", "HSE06 single point, in our DFT code (97 atoms): 81 s on 16 vCPUs (AMD EPYC).", "r²SCAN single points that test a closed shell against spin-polarised states, in our DFT code (325 atoms): 419 s on 16 vCPUs (AMD EPYC).", "r²SCAN and HSE06 single points that test a closed shell against spin-polarised states, in our DFT code, 2 runs (97 atoms): 257 to 261 s each on 16 vCPUs (AMD EPYC)."]}